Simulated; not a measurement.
{"material": "Re on GaP(001)", "family": "semiconductors under one contact", "design": {"semiconductor": "GaP", "face": "(001)", "contact": "Re"}, "name": "Re on GaP(001)", "semiconductor": "GaP", "semiconductor_face": "(001)", "contact": "Re", "contact_structure": "hcp", "contact_space_group": "P6_3/mmc", "spin": "none, so any magnetic order is left out", "terminating_element": null, "segregated_element": null, "method": "Periodic cells of alternating semiconductor and contact, each with two interfaces and its own orientation of the contact, which takes the strain. The learned potential PET-MAD chose each cell's endings and arrangement. Our DFT code then relaxed all but the semiconductor's middle in r²SCAN (PAW, 480 eV). A barrier joins r²SCAN's Fermi level to the bulk's HSE06 band edges through the electrostatic potential in that middle, with spin–orbit coupling in the valence edge. It and the interface energy are means of the cell's two interfaces. The interface energy is against the bulk semiconductor and the strained contact, whose strain energy is the learned potential's, at the chemical potentials given, which are in the middle of any range that is left free, and against the pure element for any added atoms. That with no reservoir has each cell at the potentials that favour it least, of those that the two crystals allow. A relaxation has settled once its forces are under 0.12 eV/Å and the next step promises under 0.03 eV, or once they are under 0.35 eV/Å and two steps have gained under 0.03 eV.", "check_against_measurements": {"summary": "The calculated electron barriers were compared with 84 published values, for cleanly laid metals and a few silicides on 16 semiconductors, and their difference between two semiconductors under one contact was 0.42 eV off (root mean square), or 0.38 eV without two partly finished cases. Diamond, SiC, GaN and ZnO were then set aside, as their barriers had been 0.6 to 1.2 eV off in separate checks of changing the contact, and on the other eleven it was 0.30 eV off, against 0.58 eV for predicting none, with barriers that were 0.16 eV too low on average, and nearly 0.4 eV on ZnS, ZnTe and CdTe. The difference between two contacts on one III–V crystal was worse than predicting none, and so was that between two nitrides or other such compounds on Si or Ge. On Ge, counting a later comparison, six of the seven contacts that were calculated under 0.35 eV measure 0.49 to 0.60. The ordered alloys, InAs, GaSb, AlSb, AlP, BP, BAs, BeTe, CdSe, the polar faces of CdS, compound contacts on any of these but Si and Ge, hole barriers, interface energies and the effect of changing the face are unchecked.", "properties": {"electron barrier": {"bar": "missed, with an error in a change of 0.42 eV, against a bar of 0.40 and 1.50 for predicting no change, once two partly finished cases are counted", "least_change_taken_as_resolved": "0.45 eV"}}, "failed": {"a barrier's change between two contacts on one III–V crystal": "an error in a change of 0.22 eV, against a bar of 0.40 and 0.17 for predicting no change", "a barrier's change between two nitrides or other such compounds on Si or Ge": "an error in a change of 0.36 eV, against a bar of 0.40 and 0.26 for predicting no change"}}, "notes": ["every interface is clean and at 0 K; the search lets the outer 3 to 4 Å of each crystal mix, which for a reactive metal can take up most or all of the contact, as that may be only 11 Å thick", "the search is short and can miss the lowest arrangement, and the barriers have no image lowering or band bending", "the k-mesh is shifted to leave out the zone's centre, so states at a band's very edge aren't sampled; a negative barrier means that the Fermi level lies in the band, and its size is rough", "VASP supplied the band edges' small steps from the k-mesh to the true extrema, and the spin–orbit shift"], "caution": "Some of these results are doubtful; see the notes after them.", "electron_barrier_eV": 1.12, "hole_barrier_eV": 1.11, "hse06_band_gap_eV": 2.23, "interface_energy_J_per_m2": 1.25, "interface_energy_with_no_reservoir_J_per_m2": 1.61, "values_are": "means over the cells", "cells_without_a_result": 0, "barrier_standard_error_eV": 0.11, "barrier_standard_error_is": "from these cells' scatter", "chemical_potentials_against_the_elements_eV": {"Ga": -0.53, "P": -0.53, "Re": 0.0}, "cells": [{"contact_face": "(10-10)", "contact_strains_percent": [1.8, -1.2], "area_angstrom2": 74.3, "formula": "Ga40P45Re72", "electron_barrier_eV": 1.17, "hole_barrier_eV": 1.07, "interface_energy_J_per_m2": 1.31, "k_mesh": [6, 2, 1], "largest_force_eV_per_angstrom": 0.058, "relaxation_settled": true, "thickest_mixed_layer_angstrom": 0.0, "contact_atoms": 72, "contact_atoms_over_3.6_angstrom_from_the_semiconductors": 48, "structure_from_the_learned_potential": {"lattice_angstrom": [[3.854, 3.854, 0.0], [-11.561, 7.707, 0.0], [0.297, -0.362, 37.461]], "species": ["Re", "Re", "Re", "Re", "Re", "Re", "Re", "Re", "Re", "Re", "Re", "Re", "Re", "Re", "Re", "Re", "Re", "Re", "Re", "Re", "Re", "Re", "Re", "Re", "P", "P", "P", "P", "P", "Ga", "Ga", "Ga", "Ga", "Ga", "P", "P", "P", "P", "P", "Ga", "Ga", "Ga", "Ga", "Ga", "P", "P", "P", "P", "P", "Ga", "Ga", "Ga", "Ga", "Ga", "P", "P", "P", "P", "P", "Ga", "Ga", "Ga", "Ga", "Ga", "P", "P", "P", "P", "P", "Ga", "Ga", "Ga", "Ga", "Ga", "P", "P", "P", "P", "P", "Ga", "Ga", "Ga", "Ga", "Ga", "P", "P", "P", "P", "P", "Ga", "Ga", "Ga", "Ga", "Ga", "P", "P", "P", "P", "P", "Ga", "Ga", "Ga", "Ga", "Ga", "P", "P", "P", "P", "P", "Re", "Re", "Re", "Re", "Re", "Re", "Re", "Re", "Re", "Re", "Re", "Re", "Re", "Re", "Re", "Re", "Re", "Re", "Re", "Re", "Re", "Re", "Re", "Re", "Re", "Re", "Re", "Re", "Re", "Re", "Re", "Re", "Re", "Re", "Re", "Re", "Re", "Re", "Re", "Re", "Re", "Re", "Re", "Re", "Re", "Re", "Re", "Re"], "cartesian_positions_angstrom": [[1.075, 2.812, -14.907], [-0.861, 0.864, -14.903], [-7.257, 7.294, -14.829], [-5.33, 9.21, -14.818], [-4.062, 4.08, -14.816], [-2.137, 6.015, -14.81], [-9.82, 7.935, -14.147], [-1.502, 3.439, -14.116], [0.426, 5.386, -14.075], [-6.613, 4.734, -14.04], [-4.71, 6.646, -14.035], [-7.889, 9.843, -14.059], [0.114, 1.812, -12.592], [2.055, 3.748, -12.567], [-8.279, 6.413, -12.481], [-3.051, 4.971, -12.456], [-6.305, 8.252, -12.458], [-1.169, 7.008, -12.439], [-6.974, 10.925, -11.843], [-0.496, 4.362, -11.772], [-3.742, 7.628, -11.743], [-2.36, 2.397, -11.688], [-8.977, 8.966, -11.661], [-5.69, 5.716, -11.653], [-0.204, 2.498, -10.34], [-7.095, 9.143, -10.326], [-7.744, 5.594, -10.268], [-3.67, 5.813, -10.267], [-0.422, 6.146, -10.257], [-9.652, 9.568, -9.185], [-2.087, 1.986, -8.964], [-5.732, 5.772, -8.91], [-5.615, 9.611, -8.624], [-2.015, 5.8, -8.59], [1.929, 3.824, -7.691], [-9.64, 7.792, -7.527], [-1.947, 3.797, -7.443], [-5.744, 7.625, -7.433], [-5.8, 3.935, -7.422], [-7.743, 11.569, -6.185], [-3.853, 7.707, -6.07], [-7.721, 7.716, -6.128], [0.055, 3.838, -6.17], [-3.862, 3.858, -6.089], [0.0, 1.927, -4.769], [-7.708, 5.781, -4.769], [-7.708, 9.634, -4.769], [0.0, 5.781, -4.769], [-3.854, 5.781, -4.769], [-5.781, 9.634, -3.406], [-1.927, 5.781, -3.406], [-5.781, 5.781, -3.406], [1.927, 1.927, -3.406], [-1.927, 1.927, -3.406], [-9.634, 7.708, -2.044], [-1.927, 7.708, -2.044], [-5.781, 7.708, -2.044], [1.927, 3.854, -2.044], [-1.927, 3.854, -2.044], [-3.854, 7.708, -0.681], [0.0, 3.854, -0.681], [-3.854, 3.854, -0.681], [-7.708, 7.708, -0.681], [3.854, 3.854, -0.681], [-7.708, 5.781, 0.681], [0.0, 5.781, 0.681], [-3.854, 5.781, 0.681], [-7.708, 9.634, 0.681], [0.0, 1.927, 0.681], [-1.927, 5.781, 2.044], [-9.634, 9.634, 2.044], [-1.927, 1.927, 2.044], [-5.781, 5.781, 2.044], [-5.781, 9.634, 2.044], [-1.927, 7.708, 3.406], [1.927, 3.854, 3.406], [-1.927, 3.854, 3.406], [-5.781, 7.708, 3.406], [-9.634, 7.708, 3.406], [0.0, 3.854, 4.769], [-7.708, 7.708, 4.769], [3.854, 3.854, 4.769], [-3.854, 3.854, 4.769], [-3.854, 7.708, 4.769], [0.008, 5.769, 6.089], [-7.695, 9.631, 6.165], [0.047, 1.92, 6.149], [-3.889, 5.795, 6.113], [-7.745, 5.784, 6.163], [-1.933, 5.784, 7.396], [-1.918, 1.932, 7.427], [-5.81, 5.799, 7.498], [-9.593, 9.578, 7.564], [-5.798, 9.671, 7.588], [-2.017, 3.875, 8.754], [1.977, 3.884, 8.803], [-5.7, 3.807, 8.783], [-5.866, 7.705, 8.911], [-9.599, 7.705, 9.079], [-0.036, 3.947, 9.938], [-3.822, 7.534, 9.993], [-3.843, 3.8, 10.263], [-0.066, 0.174, 10.324], [-7.638, 7.726, 10.569], [-0.352, 2.346, 11.605], [-0.039, 5.595, 11.617], [-3.667, 5.804, 11.632], [-7.209, 5.156, 11.695], [-8.269, 9.848, 11.692], [-7.034, 7.033, 13.038], [-3.789, 3.754, 13.022], [-0.472, 0.429, 13.044], [-1.847, 5.658, 13.108], [1.426, 2.404, 13.121], [-5.128, 8.884, 13.221], [-1.226, 3.092, 13.79], [0.811, 4.969, 13.806], [-6.319, 4.364, 13.837], [-4.483, 6.343, 13.855], [-9.516, 7.573, 13.925], [-7.577, 9.508, 13.944], [-0.864, 6.629, 15.398], [-7.914, 5.953, 15.435], [-2.804, 4.676, 15.406], [0.399, 1.491, 15.418], [2.344, 3.421, 15.452], [-6.004, 7.885, 15.523], [-0.23, 4.052, 16.159], [-2.149, 2.122, 16.163], [-3.425, 7.244, 16.2], [-5.364, 5.319, 16.209], [-8.582, 8.546, 16.259], [-6.638, 10.485, 16.257], [-5.036, 8.862, 17.852], [-0.555, 0.522, 17.811], [-3.761, 3.723, 17.809], [-6.97, 6.934, 17.854], [1.372, 2.446, 17.809], [-1.836, 5.652, 17.806], [-6.324, 4.359, 18.628], [-9.536, 7.577, 18.629], [-1.196, 3.087, 18.587], [-4.401, 6.289, 18.62], [-7.605, 9.502, 18.626], [0.728, 5.013, 18.585], [-7.932, 5.969, 20.235], [0.409, 1.48, 20.183], [-2.801, 4.69, 20.213], [-6.002, 7.893, 20.23], [2.334, 3.408, 20.179], [-0.874, 6.615, 20.213], [-5.358, 5.321, 21.02], [-8.576, 8.542, 20.989], [-0.234, 4.049, 20.984], [-3.434, 7.248, 21.025], [-6.651, 10.463, 20.99], [-2.163, 2.122, 20.98]]}, "structure_relaxed_in_r2scan": {"lattice_angstrom": [[3.854, 3.854, 0.0], [-11.561, 7.707, 0.0], [0.262, -0.38, 37.523]], "species": ["Re", "Re", "Re", "Re", "Re", "Re", "Re", "Re", "Re", "Re", "Re", "Re", "Re", "Re", "Re", "Re", "Re", "Re", "Re", "Re", "Re", "Re", "Re", "Re", "P", "P", "P", "P", "P", "Ga", "Ga", "Ga", "Ga", "Ga", "P", "P", "P", "P", "P", "Ga", "Ga", "Ga", "Ga", "Ga", "P", "P", "P", "P", "P", "Ga", "Ga", "Ga", "Ga", "Ga", "P", "P", "P", "P", "P", "Ga", "Ga", "Ga", "Ga", "Ga", "P", "P", "P", "P", "P", "Ga", "Ga", "Ga", "Ga", "Ga", "P", "P", "P", "P", "P", "Ga", "Ga", "Ga", "Ga", "Ga", "P", "P", "P", "P", "P", "Ga", "Ga", "Ga", "Ga", "Ga", "P", "P", "P", "P", "P", "Ga", "Ga", "Ga", "Ga", "Ga", "P", "P", "P", "P", "P", "Re", "Re", "Re", "Re", "Re", "Re", "Re", "Re", "Re", "Re", "Re", "Re", "Re", "Re", "Re", "Re", "Re", "Re", "Re", "Re", "Re", "Re", "Re", "Re", "Re", "Re", "Re", "Re", "Re", "Re", "Re", "Re", "Re", "Re", "Re", "Re", "Re", "Re", "Re", "Re", "Re", "Re", "Re", "Re", "Re", "Re", "Re", "Re"], "cartesian_positions_angstrom": [[1.105, 2.81, -14.918], [-0.81, 0.863, -14.921], [-7.213, 7.296, -14.894], [-5.293, 9.229, -14.885], [-4.032, 4.083, -14.894], [-2.099, 6.009, -14.883], [-9.789, 7.953, -14.148], [-1.473, 3.444, -14.124], [0.456, 5.372, -14.106], [-6.586, 4.732, -14.076], [-4.658, 6.656, -14.074], [-7.864, 9.857, -14.066], [0.126, 1.798, -12.6], [2.045, 3.745, -12.579], [-8.197, 6.38, -12.536], [-3.048, 4.998, -12.518], [-6.235, 8.256, -12.525], [-1.136, 6.965, -12.508], [-6.932, 10.928, -11.855], [-0.476, 4.355, -11.791], [-3.682, 7.625, -11.757], [-2.381, 2.423, -11.726], [-8.897, 8.956, -11.701], [-5.649, 5.714, -11.726], [-0.289, 2.501, -10.355], [-6.98, 9.068, -10.404], [-7.685, 5.601, -10.296], [-3.655, 5.788, -10.299], [-0.432, 6.156, -10.286], [-9.683, 9.564, -9.271], [-2.138, 1.964, -8.95], [-5.7, 5.777, -8.915], [-5.565, 9.637, -8.649], [-2.013, 5.789, -8.606], [1.912, 3.798, -7.694], [-9.641, 7.805, -7.546], [-1.946, 3.796, -7.442], [-5.729, 7.649, -7.443], [-5.803, 3.926, -7.424], [-7.745, 11.569, -6.198], [-3.85, 7.709, -6.069], [-7.723, 7.718, -6.142], [0.057, 3.831, -6.172], [-3.862, 3.855, -6.093], [0.0, 1.927, -4.769], [-7.708, 5.781, -4.769], [-7.708, 9.634, -4.769], [0.0, 5.781, -4.769], [-3.854, 5.781, -4.769], [-5.781, 9.634, -3.406], [-1.927, 5.781, -3.406], [-5.781, 5.781, -3.406], [1.927, 1.927, -3.406], [-1.927, 1.927, -3.406], [-9.634, 7.708, -2.044], [-1.927, 7.708, -2.044], [-5.781, 7.708, -2.044], [1.927, 3.854, -2.044], [-1.927, 3.854, -2.044], [-3.854, 7.708, -0.681], [0.0, 3.854, -0.681], [-3.854, 3.854, -0.681], [-7.708, 7.708, -0.681], [3.854, 3.854, -0.681], [-7.708, 5.781, 0.681], [0.0, 5.781, 0.681], [-3.854, 5.781, 0.681], [-7.708, 9.634, 0.681], [0.0, 1.927, 0.681], [-1.927, 5.781, 2.044], [-9.634, 9.634, 2.044], [-1.927, 1.927, 2.044], [-5.781, 5.781, 2.044], [-5.781, 9.634, 2.044], [-1.927, 7.708, 3.406], [1.927, 3.854, 3.406], [-1.927, 3.854, 3.406], [-5.781, 7.708, 3.406], [-9.634, 7.708, 3.406], [0.0, 3.854, 4.769], [-7.708, 7.708, 4.769], [3.854, 3.854, 4.769], [-3.854, 3.854, 4.769], [-3.854, 7.708, 4.769], [0.007, 5.772, 6.089], [-7.682, 9.634, 6.157], [0.049, 1.925, 6.141], [-3.9, 5.794, 6.114], [-7.744, 5.784, 6.161], [-1.941, 5.78, 7.389], [-1.916, 1.936, 7.425], [-5.818, 5.801, 7.512], [-9.582, 9.581, 7.551], [-5.794, 9.677, 7.599], [-2.002, 3.881, 8.756], [1.982, 3.887, 8.795], [-5.722, 3.793, 8.786], [-5.878, 7.712, 8.926], [-9.576, 7.733, 9.074], [-0.019, 3.953, 9.948], [-3.846, 7.488, 10.01], [-3.848, 3.774, 10.26], [-0.046, 0.23, 10.304], [-7.636, 7.759, 10.646], [-0.368, 2.368, 11.63], [-0.012, 5.587, 11.649], [-3.675, 5.753, 11.654], [-7.129, 5.053, 11.763], [-8.277, 9.936, 11.702], [-7.024, 6.971, 13.065], [-3.782, 3.721, 13.088], [-0.49, 0.459, 13.081], [-1.843, 5.614, 13.114], [1.429, 2.401, 13.135], [-5.135, 8.855, 13.21], [-1.186, 3.066, 13.851], [0.787, 4.974, 13.867], [-6.327, 4.314, 13.89], [-4.445, 6.269, 13.899], [-9.516, 7.586, 13.93], [-7.574, 9.511, 13.948], [-0.875, 6.593, 15.433], [-7.925, 5.945, 15.423], [-2.806, 4.664, 15.438], [0.411, 1.479, 15.454], [2.345, 3.406, 15.466], [-6.02, 7.863, 15.509], [-0.226, 4.031, 16.22], [-2.148, 2.105, 16.244], [-3.443, 7.221, 16.25], [-5.367, 5.287, 16.271], [-8.582, 8.531, 16.265], [-6.637, 10.443, 16.269], [-5.032, 8.84, 17.844], [-0.549, 0.5, 17.821], [-3.757, 3.701, 17.822], [-6.982, 6.912, 17.852], [1.378, 2.424, 17.831], [-1.842, 5.634, 17.83], [-6.323, 4.337, 18.655], [-9.538, 7.564, 18.652], [-1.182, 3.062, 18.632], [-4.409, 6.278, 18.656], [-7.595, 9.476, 18.652], [0.732, 4.993, 18.631], [-7.944, 5.962, 20.245], [0.418, 1.451, 20.217], [-2.802, 4.672, 20.237], [-6.001, 7.877, 20.241], [2.33, 3.394, 20.211], [-0.871, 6.587, 20.234], [-5.364, 5.302, 21.064], [-8.565, 8.528, 21.035], [-0.23, 4.027, 21.03], [-3.43, 7.235, 21.056], [-6.651, 10.442, 21.044], [-2.156, 2.098, 21.037]]}}, {"contact_face": "(10-10)", "contact_strains_percent": [4.2, -0.7], "area_angstrom2": 89.1, "formula": "Ga48P55Re84", "electron_barrier_eV": 1.28, "hole_barrier_eV": 0.95, "interface_energy_J_per_m2": 1.35, "k_mesh": [6, 2, 1], "largest_force_eV_per_angstrom": 0.047, "relaxation_settled": true, "thickest_mixed_layer_angstrom": 0.0, "contact_atoms": 84, "contact_atoms_over_3.6_angstrom_from_the_semiconductors": 56, "structure_from_the_learned_potential": {"lattice_angstrom": [[3.854, 3.854, 0.0], [-11.561, 11.561, 0.0], [3.027, -6.31, 37.301]], "species": ["Re", "Re", "Re", "Re", "Re", "Re", "Re", "Re", "Re", "Re", "Re", "Re", "Re", "Re", "Re", "Re", "Re", "Re", "Re", "Re", "Re", "Re", "Re", "Re", "Re", "Re", "Re", "Re", "P", "P", "P", "P", "P", "P", "Ga", "Ga", "Ga", "Ga", "Ga", "Ga", "P", "P", "P", "P", "P", "P", "Ga", "Ga", "Ga", "Ga", "Ga", "Ga", "P", "P", "P", "P", "P", "P", "Ga", "Ga", "Ga", "Ga", "Ga", "Ga", "P", "P", "P", "P", "P", "P", "Ga", "Ga", "Ga", "Ga", "Ga", "Ga", "P", "P", "P", "P", "P", "P", "Ga", "Ga", "Ga", "Ga", "Ga", "Ga", "P", "P", "P", "P", "P", "P", "Ga", "Ga", "Ga", "Ga", "Ga", "Ga", "P", "P", "P", "P", "P", "P", "Ga", "Ga", "Ga", "Ga", "Ga", "Ga", "P", "P", "P", "P", "P", "P", "Ga", "Ga", "Ga", "Ga", "Ga", "Ga", "P", "P", "P", "P", "P", "P", "P", "Re", "Re", "Re", "Re", "Re", "Re", "Re", "Re", "Re", "Re", "Re", "Re", "Re", "Re", "Re", "Re", "Re", "Re", "Re", "Re", "Re", "Re", "Re", "Re", "Re", "Re", "Re", "Re", "Re", "Re", "Re", "Re", "Re", "Re", "Re", "Re", "Re", "Re", "Re", "Re", "Re", "Re", "Re", "Re", "Re", "Re", "Re", "Re", "Re", "Re", "Re", "Re", "Re", "Re", "Re", "Re"], "cartesian_positions_angstrom": [[-4.529, 7.271, -14.671], [0.928, 6.188, -14.708], [-6.254, 12.205, -14.647], [-1.812, 6.738, -14.685], [-8.974, 12.764, -14.662], [-7.303, 7.827, -14.599], [-0.178, 1.767, -14.652], [1.744, 3.689, -13.908], [-2.616, 9.215, -13.866], [-0.974, 4.301, -13.909], [-8.163, 10.309, -13.837], [-7.091, 14.662, -13.863], [-5.36, 9.745, -13.828], [-3.702, 4.818, -13.862], [-4.904, 11.948, -12.347], [1.24, 1.431, -12.381], [-1.612, 2.09, -12.386], [-5.858, 7.509, -12.325], [-0.404, 6.491, -12.344], [-7.652, 12.462, -12.294], [-3.206, 7.058, -12.298], [0.314, 3.797, -11.638], [3.147, 3.604, -11.62], [-1.29, 8.816, -11.599], [-6.715, 9.919, -11.55], [-9.558, 10.469, -11.514], [-2.335, 4.587, -11.558], [-3.911, 9.614, -11.346], [-7.384, 7.926, -10.407], [-0.102, 1.792, -10.269], [-0.134, 5.586, -10.174], [-3.679, 6.091, -10.156], [-7.91, 11.293, -10.086], [-7.671, 13.588, -10.066], [-5.381, 9.574, -9.141], [-2.196, 9.529, -9.144], [1.783, 1.944, -8.748], [1.825, 5.763, -8.825], [-9.544, 9.718, -8.755], [-1.932, 5.743, -8.65], [-5.769, 7.662, -7.68], [-5.687, 11.497, -7.61], [-1.939, 7.771, -7.504], [1.887, 3.869, -7.441], [-9.638, 11.592, -7.371], [-1.965, 3.793, -7.411], [-7.643, 7.715, -6.189], [-7.612, 11.561, -6.147], [-0.052, 7.719, -6.102], [-3.898, 7.695, -6.182], [-0.025, -0.002, -6.082], [-0.027, 3.852, -6.086], [-7.708, 9.634, -4.769], [-7.708, 13.488, -4.769], [-3.854, 5.781, -4.769], [-3.854, 9.634, -4.769], [0.0, 1.927, -4.769], [0.0, 5.781, -4.769], [-5.781, 5.781, -3.406], [-5.781, 9.634, -3.406], [1.927, 5.781, -3.406], [-1.927, 5.781, -3.406], [-9.634, 9.634, -3.406], [1.927, 1.927, -3.406], [-5.781, 7.708, -2.044], [-5.781, 11.561, -2.044], [-1.927, 3.854, -2.044], [-1.927, 7.708, -2.044], [-9.634, 11.561, -2.044], [1.927, 3.854, -2.044], [0.0, 7.708, -0.681], [-3.854, 7.708, -0.681], [0.0, 0.0, -0.681], [0.0, 3.854, -0.681], [-3.854, 11.561, -0.681], [-7.708, 11.561, -0.681], [-3.854, 5.781, 0.681], [-3.854, 9.634, 0.681], [0.0, 1.927, 0.681], [0.0, 5.781, 0.681], [-7.708, 9.634, 0.681], [-7.708, 13.488, 0.681], [1.927, 5.781, 2.044], [-1.927, 5.781, 2.044], [-9.634, 9.634, 2.044], [1.927, 1.927, 2.044], [-5.781, 5.781, 2.044], [-5.781, 9.634, 2.044], [-1.927, 3.854, 3.406], [-1.927, 7.708, 3.406], [-9.634, 11.561, 3.406], [1.927, 3.854, 3.406], [-5.781, 7.708, 3.406], [-5.781, 11.561, 3.406], [0.0, 0.0, 4.769], [0.0, 3.854, 4.769], [-3.854, 11.561, 4.769], [-7.708, 11.561, 4.769], [0.0, 7.708, 4.769], [-3.854, 7.708, 4.769], [0.06, 1.921, 6.144], [0.036, 5.774, 6.104], [-7.753, 9.638, 6.151], [-7.668, 13.483, 6.147], [-3.906, 5.789, 6.107], [-3.891, 9.635, 6.147], [-1.937, 5.808, 7.365], [1.977, 5.724, 7.472], [-5.819, 5.788, 7.505], [-5.84, 9.646, 7.501], [-9.558, 13.454, 7.534], [-9.642, 9.671, 7.595], [-1.943, 3.893, 8.682], [-1.943, 7.659, 8.798], [-5.857, 7.727, 8.875], [2.044, 3.816, 8.889], [-5.867, 11.538, 8.932], [-9.628, 11.599, 9.018], [-0.033, 3.946, 10.006], [-3.819, 3.858, 10.094], [-3.88, 7.621, 10.154], [-3.945, 11.446, 10.245], [-7.709, 11.548, 10.442], [0.02, 0.096, 10.54], [0.444, 5.785, 11.362], [-4.187, 5.709, 11.458], [-3.705, 9.445, 11.66], [-7.143, 13.574, 11.96], [-7.85, 9.232, 11.976], [1.665, 2.601, 12.015], [-1.035, 3.177, 12.09], [2.177, 4.908, 13.022], [-10.447, 11.985, 13.046], [-7.569, 11.39, 13.048], [-5.848, 6.365, 13.125], [-4.738, 10.982, 13.206], [-0.606, 5.26, 13.341], [-3.106, 6.11, 13.446], [-9.49, 9.54, 13.827], [-4.014, 8.448, 13.952], [-8.463, 13.89, 13.918], [-6.633, 8.888, 13.965], [0.335, 2.837, 14.0], [-2.512, 3.464, 14.072], [-1.245, 7.873, 14.074], [-0.185, 0.644, 15.428], [-8.978, 11.689, 15.403], [-6.192, 11.16, 15.43], [0.93, 5.07, 15.497], [-3.45, 10.609, 15.506], [-4.576, 6.215, 15.591], [-1.823, 5.597, 15.701], [-8.114, 9.257, 16.238], [-7.028, 13.615, 16.246], [-2.632, 8.145, 16.339], [-1.022, 3.099, 16.339], [1.768, 2.611, 16.305], [-5.357, 8.686, 16.332], [0.086, 7.548, 16.414], [-10.361, 11.958, 17.832], [-7.602, 11.423, 17.832], [2.309, 4.803, 17.9], [-3.206, 5.932, 17.961], [-0.433, 5.338, 17.952], [-5.953, 6.468, 17.932], [-4.834, 10.904, 17.862], [0.396, 2.863, 18.698], [-8.416, 13.894, 18.651], [-2.354, 3.44, 18.736], [-4.031, 8.415, 18.711], [-1.28, 7.83, 18.738], [-6.78, 8.962, 18.666], [-5.672, 13.356, 18.64], [-0.167, 0.682, 20.246], [-8.98, 11.701, 20.21], [0.943, 5.082, 20.281], [-4.57, 6.182, 20.288], [-1.81, 5.643, 20.306], [-3.477, 10.612, 20.254], [-6.224, 11.15, 20.22], [-0.968, 3.179, 21.074], [1.775, 2.612, 21.041], [0.114, 7.545, 21.088], [-5.399, 8.68, 21.042], [-2.648, 8.122, 21.069], [-8.163, 9.223, 21.024], [-7.047, 13.628, 21.01]]}, "structure_relaxed_in_r2scan": {"lattice_angstrom": [[3.854, 3.854, 0.0], [-11.561, 11.561, 0.0], [3.051, -6.389, 37.3]], "species": ["Re", "Re", "Re", "Re", "Re", "Re", "Re", "Re", "Re", "Re", "Re", "Re", "Re", "Re", "Re", "Re", "Re", "Re", "Re", "Re", "Re", "Re", "Re", "Re", "Re", "Re", "Re", "Re", "P", "P", "P", "P", "P", "P", "Ga", "Ga", "Ga", "Ga", "Ga", "Ga", "P", "P", "P", "P", "P", "P", "Ga", "Ga", "Ga", "Ga", "Ga", "Ga", "P", "P", "P", "P", "P", "P", "Ga", "Ga", "Ga", "Ga", "Ga", "Ga", "P", "P", "P", "P", "P", "P", "Ga", "Ga", "Ga", "Ga", "Ga", "Ga", "P", "P", "P", "P", "P", "P", "Ga", "Ga", "Ga", "Ga", "Ga", "Ga", "P", "P", "P", "P", "P", "P", "Ga", "Ga", "Ga", "Ga", "Ga", "Ga", "P", "P", "P", "P", "P", "P", "Ga", "Ga", "Ga", "Ga", "Ga", "Ga", "P", "P", "P", "P", "P", "P", "Ga", "Ga", "Ga", "Ga", "Ga", "Ga", "P", "P", "P", "P", "P", "P", "P", "Re", "Re", "Re", "Re", "Re", "Re", "Re", "Re", "Re", "Re", "Re", "Re", "Re", "Re", "Re", "Re", "Re", "Re", "Re", "Re", "Re", "Re", "Re", "Re", "Re", "Re", "Re", "Re", "Re", "Re", "Re", "Re", "Re", "Re", "Re", "Re", "Re", "Re", "Re", "Re", "Re", "Re", "Re", "Re", "Re", "Re", "Re", "Re", "Re", "Re", "Re", "Re", "Re", "Re", "Re", "Re"], "cartesian_positions_angstrom": [[-4.507, 7.29, -14.685], [0.943, 6.237, -14.717], [-6.192, 12.253, -14.666], [-1.781, 6.817, -14.668], [-8.942, 12.859, -14.673], [-7.225, 7.937, -14.618], [-0.149, 1.828, -14.638], [1.772, 3.779, -13.931], [-2.616, 9.293, -13.844], [-0.968, 4.333, -13.898], [-8.094, 10.386, -13.868], [-7.05, 14.7, -13.875], [-5.336, 9.805, -13.852], [-3.693, 4.865, -13.859], [-4.848, 12.056, -12.394], [1.282, 1.497, -12.399], [-1.594, 2.172, -12.378], [-5.871, 7.57, -12.321], [-0.389, 6.526, -12.342], [-7.602, 12.52, -12.294], [-3.226, 7.118, -12.3], [0.374, 3.847, -11.668], [3.217, 3.692, -11.632], [-1.255, 8.811, -11.619], [-6.661, 9.96, -11.592], [-9.51, 10.485, -11.468], [-2.285, 4.688, -11.48], [-3.906, 9.752, -11.329], [-7.44, 8.08, -10.346], [-0.132, 1.852, -10.302], [-0.152, 5.592, -10.164], [-3.726, 6.168, -10.151], [-7.836, 11.353, -10.119], [-7.625, 13.656, -10.103], [-5.374, 9.577, -9.103], [-2.276, 9.564, -9.15], [1.793, 1.973, -8.804], [1.837, 5.759, -8.805], [-9.492, 9.651, -8.796], [-1.967, 5.767, -8.652], [-5.765, 7.658, -7.65], [-5.71, 11.486, -7.569], [-1.935, 7.786, -7.514], [1.895, 3.865, -7.436], [-9.623, 11.582, -7.438], [-1.972, 3.812, -7.42], [-7.652, 7.714, -6.182], [-7.637, 11.562, -6.146], [-0.058, 7.72, -6.101], [-3.894, 7.692, -6.178], [0.008, -0.005, -6.102], [-0.025, 3.852, -6.091], [-7.708, 9.634, -4.769], [-7.708, 13.488, -4.769], [-3.854, 5.781, -4.769], [-3.854, 9.634, -4.769], [0.0, 1.927, -4.769], [0.0, 5.781, -4.769], [-5.781, 5.781, -3.406], [-5.781, 9.634, -3.406], [1.927, 5.781, -3.406], [-1.927, 5.781, -3.406], [-9.634, 9.634, -3.406], [1.927, 1.927, -3.406], [-5.781, 7.708, -2.044], [-5.781, 11.561, -2.044], [-1.927, 3.854, -2.044], [-1.927, 7.708, -2.044], [-9.634, 11.561, -2.044], [1.927, 3.854, -2.044], [0.0, 7.708, -0.681], [-3.854, 7.708, -0.681], [0.0, 0.0, -0.681], [0.0, 3.854, -0.681], [-3.854, 11.561, -0.681], [-7.708, 11.561, -0.681], [-3.854, 5.781, 0.681], [-3.854, 9.634, 0.681], [0.0, 1.927, 0.681], [0.0, 5.781, 0.681], [-7.708, 9.634, 0.681], [-7.708, 13.488, 0.681], [1.927, 5.781, 2.044], [-1.927, 5.781, 2.044], [-9.634, 9.634, 2.044], [1.927, 1.927, 2.044], [-5.781, 5.781, 2.044], [-5.781, 9.634, 2.044], [-1.927, 3.854, 3.406], [-1.927, 7.708, 3.406], [-9.634, 11.561, 3.406], [1.927, 3.854, 3.406], [-5.781, 7.708, 3.406], [-5.781, 11.561, 3.406], [0.0, 0.0, 4.769], [0.0, 3.854, 4.769], [-3.854, 11.561, 4.769], [-7.708, 11.561, 4.769], [0.0, 7.708, 4.769], [-3.854, 7.708, 4.769], [0.059, 1.924, 6.133], [0.031, 5.782, 6.093], [-7.768, 9.641, 6.161], [-7.679, 13.48, 6.152], [-3.903, 5.79, 6.103], [-3.898, 9.635, 6.152], [-1.935, 5.804, 7.361], [1.97, 5.733, 7.446], [-5.817, 5.779, 7.502], [-5.854, 9.659, 7.509], [-9.575, 13.445, 7.541], [-9.667, 9.68, 7.62], [-1.922, 3.894, 8.677], [-1.919, 7.653, 8.799], [-5.854, 7.718, 8.87], [2.052, 3.836, 8.846], [-5.901, 11.543, 8.959], [-9.691, 11.609, 9.061], [0.008, 3.983, 9.972], [-3.783, 3.845, 10.09], [-3.864, 7.642, 10.131], [-3.951, 11.459, 10.237], [-7.773, 11.586, 10.488], [-0.085, 0.2, 10.609], [0.488, 5.791, 11.375], [-4.138, 5.706, 11.427], [-3.713, 9.433, 11.681], [-7.089, 13.567, 11.984], [-7.823, 9.202, 12.0], [1.758, 2.54, 12.031], [-0.892, 3.153, 12.079], [2.3, 4.886, 12.983], [-10.328, 11.937, 13.083], [-7.536, 11.314, 13.113], [-5.798, 6.265, 13.108], [-4.69, 10.949, 13.261], [-0.536, 5.252, 13.37], [-3.052, 6.083, 13.43], [-9.456, 9.468, 13.858], [-3.99, 8.375, 13.995], [-8.384, 13.858, 13.945], [-6.612, 8.865, 14.004], [0.439, 2.842, 14.018], [-2.43, 3.425, 14.04], [-1.173, 7.881, 14.107], [-0.123, 0.618, 15.417], [-8.885, 11.697, 15.456], [-6.173, 11.09, 15.468], [1.038, 5.114, 15.508], [-3.4, 10.573, 15.531], [-4.543, 6.207, 15.614], [-1.778, 5.567, 15.74], [-8.088, 9.181, 16.258], [-6.963, 13.602, 16.265], [-2.608, 8.078, 16.331], [-0.926, 3.128, 16.324], [1.822, 2.565, 16.306], [-5.321, 8.68, 16.38], [0.159, 7.558, 16.416], [-10.307, 11.944, 17.846], [-7.557, 11.367, 17.864], [2.388, 4.789, 17.888], [-3.14, 5.927, 17.983], [-0.357, 5.329, 17.944], [-5.932, 6.412, 17.938], [-4.786, 10.902, 17.885], [0.466, 2.88, 18.689], [-8.362, 13.866, 18.659], [-2.278, 3.399, 18.709], [-3.976, 8.388, 18.701], [-1.206, 7.865, 18.725], [-6.729, 8.956, 18.675], [-5.626, 13.342, 18.659], [-0.117, 0.646, 20.248], [-8.934, 11.683, 20.235], [1.017, 5.077, 20.293], [-4.523, 6.177, 20.302], [-1.75, 5.594, 20.3], [-3.425, 10.584, 20.275], [-6.19, 11.124, 20.25], [-0.905, 3.18, 21.078], [1.819, 2.569, 21.052], [0.176, 7.534, 21.06], [-5.336, 8.692, 21.044], [-2.585, 8.105, 21.078], [-8.122, 9.18, 21.028], [-6.988, 13.658, 21.028]]}}, {"contact_face": "(10-11)", "contact_strains_percent": [6.2, 0.2], "area_angstrom2": 44.6, "formula": "Ga24P29Re42", "electron_barrier_eV": 0.92, "hole_barrier_eV": 1.32, "interface_energy_J_per_m2": 1.1, "rough_electron_barriers_at_the_semiconductors_upper_and_lower_faces_from_the_field_in_its_middle_eV": [0.99, 0.85], "k_mesh": [6, 4, 1], "largest_force_eV_per_angstrom": 0.078, "relaxation_settled": true, "thickest_mixed_layer_angstrom": 0.0, "contact_atoms": 42, "contact_atoms_over_3.6_angstrom_from_the_semiconductors": 25, "structure_from_the_learned_potential": {"lattice_angstrom": [[3.854, 3.854, 0.0], [-7.707, 3.854, 0.0], [-0.653, -0.953, 37.918]], "species": ["Re", "Re", "Re", "Re", "Re", "Re", "Re", "Re", "Re", "Re", "Re", "Re", "P", "P", "P", "P", "Ga", "Ga", "Ga", "P", "P", "P", "Ga", "Ga", "Ga", "P", "P", "P", "Ga", "Ga", "Ga", "P", "P", "P", "Ga", "Ga", "Ga", "P", "P", "P", "Ga", "Ga", "Ga", "P", "P", "P", "Ga", "Ga", "Ga", "P", "P", "P", "Ga", "Ga", "Ga", "P", "P", "P", "Ga", "Ga", "Ga", "P", "P", "P", "P", "Re", "Re", "Re", "Re", "Re", "Re", "Re", "Re", "Re", "Re", "Re", "Re", "Re", "Re", "Re", "Re", "Re", "Re", "Re", "Re", "Re", "Re", "Re", "Re", "Re", "Re", "Re", "Re", "Re", "Re"], "cartesian_positions_angstrom": [[0.076, 3.975, -14.409], [-5.0, 6.546, -14.326], [-2.427, 5.273, -14.304], [-1.213, 1.61, -13.994], [-3.796, 2.859, -13.943], [-6.352, 4.107, -13.935], [0.837, 2.372, -12.336], [-1.716, 3.636, -12.261], [-4.252, 4.865, -12.224], [0.8, 4.968, -12.072], [3.387, 3.727, -11.954], [-1.791, 6.292, -11.777], [-1.049, 1.858, -10.874], [-6.191, 4.618, -10.826], [-3.583, 2.933, -10.675], [-3.861, 6.03, -10.232], [-1.822, 5.852, -9.01], [-2.134, 2.021, -8.839], [-5.674, 5.66, -8.735], [1.846, 3.856, -7.552], [-1.893, 3.945, -7.537], [-5.744, 3.766, -7.42], [-3.808, 3.861, -6.106], [-0.034, -0.005, -6.142], [-0.011, 3.856, -6.114], [-3.854, 5.781, -4.769], [0.0, 1.927, -4.769], [-3.854, 1.927, -4.769], [-1.927, 1.927, -3.406], [-1.927, 5.781, -3.406], [1.927, 1.927, -3.406], [-1.927, 3.854, -2.044], [-5.781, 3.854, -2.044], [1.927, 3.854, -2.044], [0.0, 0.0, -0.681], [0.0, 3.854, -0.681], [-3.854, 3.854, -0.681], [0.0, 1.927, 0.681], [-3.854, 1.927, 0.681], [-3.854, 5.781, 0.681], [-1.927, 5.781, 2.044], [1.927, 1.927, 2.044], [-1.927, 1.927, 2.044], [-5.781, 3.854, 3.406], [1.927, 3.854, 3.406], [-1.927, 3.854, 3.406], [0.0, 3.854, 4.769], [-3.854, 3.854, 4.769], [0.0, 0.0, 4.769], [-3.849, 1.922, 6.144], [-3.845, 5.781, 6.109], [-0.023, 1.929, 6.162], [1.956, 1.972, 7.454], [-1.939, 5.74, 7.474], [-1.954, 1.935, 7.55], [-5.718, 3.858, 8.732], [1.861, 3.842, 8.923], [-1.923, 3.861, 8.966], [0.067, 0.248, 10.026], [-3.901, 3.563, 10.213], [-0.05, 3.734, 10.429], [-3.563, 6.456, 11.75], [-3.258, 1.714, 11.787], [0.19, 1.752, 12.028], [-4.719, 4.232, 12.291], [2.281, 2.392, 13.258], [-0.271, 3.76, 13.29], [-2.722, 4.95, 13.408], [-1.636, 1.302, 13.519], [-6.786, 3.808, 13.653], [-4.181, 2.528, 13.81], [0.426, 2.014, 15.332], [-2.066, 3.224, 15.329], [-4.693, 4.666, 15.357], [2.926, 3.489, 15.64], [-2.224, 5.998, 15.722], [0.39, 4.688, 15.729], [-6.555, 4.198, 17.403], [-1.389, 1.628, 17.424], [-3.966, 2.912, 17.406], [-4.051, 5.632, 17.769], [1.107, 3.054, 17.761], [-1.457, 4.348, 17.771], [3.174, 3.812, 19.47], [0.594, 5.086, 19.452], [-1.973, 6.378, 19.463], [-5.869, 5.246, 19.825], [-0.737, 2.688, 19.835], [-3.322, 3.962, 19.813], [1.335, 3.427, 21.518], [-1.26, 4.725, 21.528], [-3.795, 5.997, 21.547], [0.001, 0.989, 21.866], [-2.621, 2.292, 21.858], [-5.138, 3.585, 21.883]]}, "structure_relaxed_in_r2scan": {"lattice_angstrom": [[3.854, 3.854, 0.0], [-7.707, 3.854, 0.0], [-0.654, -0.984, 37.9]], "species": ["Re", "Re", "Re", "Re", "Re", "Re", "Re", "Re", "Re", "Re", "Re", "Re", "P", "P", "P", "P", "Ga", "Ga", "Ga", "P", "P", "P", "Ga", "Ga", "Ga", "P", "P", "P", "Ga", "Ga", "Ga", "P", "P", "P", "Ga", "Ga", "Ga", "P", "P", "P", "Ga", "Ga", "Ga", "P", "P", "P", "Ga", "Ga", "Ga", "P", "P", "P", "Ga", "Ga", "Ga", "P", "P", "P", "Ga", "Ga", "Ga", "P", "P", "P", "P", "Re", "Re", "Re", "Re", "Re", "Re", "Re", "Re", "Re", "Re", "Re", "Re", "Re", "Re", "Re", "Re", "Re", "Re", "Re", "Re", "Re", "Re", "Re", "Re", "Re", "Re", "Re", "Re", "Re", "Re"], "cartesian_positions_angstrom": [[0.099, 4.015, -14.415], [-5.012, 6.583, -14.354], [-2.442, 5.32, -14.331], [-1.19, 1.688, -13.985], [-3.782, 2.933, -13.937], [-6.341, 4.18, -13.941], [0.827, 2.447, -12.345], [-1.73, 3.696, -12.228], [-4.287, 4.949, -12.297], [0.783, 5.022, -12.08], [3.383, 3.806, -12.004], [-1.776, 6.338, -11.749], [-1.08, 1.883, -10.853], [-6.195, 4.655, -10.854], [-3.561, 3.025, -10.679], [-3.912, 6.089, -10.269], [-1.835, 5.804, -9.06], [-2.134, 1.996, -8.816], [-5.696, 5.659, -8.732], [1.856, 3.841, -7.537], [-1.9, 3.928, -7.532], [-5.744, 3.743, -7.442], [-3.817, 3.861, -6.119], [-0.026, -0.01, -6.15], [-0.017, 3.852, -6.119], [-3.854, 5.781, -4.769], [0.0, 1.927, -4.769], [-3.854, 1.927, -4.769], [-1.927, 1.927, -3.406], [-1.927, 5.781, -3.406], [1.927, 1.927, -3.406], [-1.927, 3.854, -2.044], [-5.781, 3.854, -2.044], [1.927, 3.854, -2.044], [0.0, 0.0, -0.681], [0.0, 3.854, -0.681], [-3.854, 3.854, -0.681], [0.0, 1.927, 0.681], [-3.854, 1.927, 0.681], [-3.854, 5.781, 0.681], [-1.927, 5.781, 2.044], [1.927, 1.927, 2.044], [-1.927, 1.927, 2.044], [-5.781, 3.854, 3.406], [1.927, 3.854, 3.406], [-1.927, 3.854, 3.406], [0.0, 3.854, 4.769], [-3.854, 3.854, 4.769], [0.0, 0.0, 4.769], [-3.862, 1.926, 6.136], [-3.854, 5.785, 6.103], [-0.023, 1.931, 6.156], [1.951, 1.992, 7.464], [-1.953, 5.762, 7.477], [-1.967, 1.922, 7.542], [-5.764, 3.883, 8.735], [1.832, 3.857, 8.936], [-1.94, 3.859, 8.936], [0.027, 0.28, 10.056], [-3.914, 3.613, 10.18], [-0.107, 3.724, 10.464], [-3.548, 6.383, 11.69], [-3.187, 1.662, 11.848], [0.255, 1.751, 12.046], [-4.696, 4.156, 12.295], [2.363, 2.349, 13.289], [-0.263, 3.727, 13.292], [-2.694, 4.899, 13.424], [-1.583, 1.308, 13.59], [-6.758, 3.742, 13.63], [-4.126, 2.512, 13.837], [0.479, 1.959, 15.319], [-2.068, 3.187, 15.369], [-4.711, 4.588, 15.362], [2.957, 3.434, 15.659], [-2.218, 5.997, 15.713], [0.396, 4.653, 15.745], [-6.532, 4.161, 17.403], [-1.369, 1.576, 17.414], [-3.93, 2.864, 17.408], [-4.012, 5.624, 17.766], [1.127, 3.039, 17.766], [-1.43, 4.363, 17.776], [3.171, 3.771, 19.457], [0.602, 5.049, 19.452], [-1.956, 6.351, 19.455], [-5.848, 5.268, 19.828], [-0.727, 2.691, 19.824], [-3.29, 3.96, 19.81], [1.329, 3.421, 21.513], [-1.245, 4.711, 21.504], [-3.794, 5.979, 21.506], [0.012, 1.018, 21.86], [-2.593, 2.346, 21.876], [-5.11, 3.618, 21.892]]}}], "notes_on_the_results": {"notes": ["in cells 1, 2 and 3 the two interfaces together are rich in the semiconductor's anions, as the search could choose among a face's endings and add atoms; a real contact with fewer to draw on could have another barrier", "the search could add or remove atoms at the chemical potentials given, as if from a reservoir, and the interface energy includes what that gained; had the two crystals been their only source, with pure elements left over, the same cells would give 1.61 J/m², or less if those elements reacted in turn"]}, "run_times": ["structure search with the learned potential PET-MAD, 7 runs (95 to 201 atoms): 390 to 1,736 s each on 16 vCPUs (AMD EPYC, Intel Xeon).", "r²SCAN relaxation in our DFT code, 3 runs (95 to 187 atoms): 244 to 1,393 s each on 16 vCPUs (AMD EPYC, Intel Xeon).", "r²SCAN single point in our DFT code (157 atoms): 1,081 s on 16 vCPUs (AMD EPYC).", "r²SCAN single point in our DFT code (187 atoms): 233 s on 60 vCPUs (AMD EPYC).", "r²SCAN single point in our DFT code (95 atoms): 126 s on 16 vCPUs (AMD EPYC)."]}